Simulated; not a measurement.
{"formula": "InS", "space_group": "C2/m", "property": "band gap under pressure", "method": {"name": "r²SCAN+rVV10, from cells of slightly less and more volume with the shape and atoms relaxed, at 0 K", "program": "dft", "known_error": "In our tests of r²SCAN on nine mostly stiff crystals without moments, the gap's dE/d ln V was on average 1.0 eV from the measured one and its dE/dP 7 meV per GPa, though a soft crystal's error per GPa can be many times that."}, "notes": ["Its molecules, chains or layers are only weakly bound to one another, so the modulus, and any slope per GPa, is rough.", "The remaining notes are on the crystal's structure and ground state.", "The gap in r²SCAN+rVV10 is typically 20 to 30% too narrow, by our tests."], "values": {"gap_slope_with_pressure_meV_per_GPa": -332, "gap_slope_with_log_volume_eV": 7.32, "least_direct_gap_slope_with_log_volume_eV": 2.44, "hydrostatic_bulk_modulus_GPa": 22.0}, "structure": {"cell": {"a": 11.594, "b": 3.958, "c": 4.374, "beta": 110.69}, "sites": [["In", "4i", 0.1166, 0, 0.4802], ["S", "4i", 0.3429, 0, 0.8473]], "relaxed_in": "r²SCAN+rVV10", "starting_structure": "a calculated one from the Alexandria database"}, "ground_state": {"method": "r²SCAN+rVV10", "program": "dft", "energy_above_hull_meV_per_atom": 11, "band_gap_eV": 1.39, "magnetic_order": "none"}, "notes_on_the_results": {"notes": ["With 2% less and more volume (steps of 0.02 in ln V), and the shape and atoms relaxed, the pressure changes by +0.47 and −0.41 GPa, which is a bulk modulus of 22.0 GPa. Each 1% of volume changes a by −0.14%, b by 0.02% and c by 1.10%, and the angles too.", "The r²SCAN+rVV10 gap changes by −147 meV when squeezed and by +145 meV when stretched, so dE/d ln V is 7.32 eV and dE/dP is −332.3 meV per GPa.", "The least direct gap changes by −48 meV when squeezed and by +49 meV when stretched, so its dE/d ln V is 2.44 eV and its dE/dP is −110.7 meV per GPa.", "The remaining notes are on the crystal's structure and ground state.", "The crystal lies 11 meV per atom above another structure of this formula, a measured one (COD 1540925) in space group Pnnm."]}, "run_times": {"this_property": ["r²SCAN+rVV10 relaxation in a fixed cell, 7 runs (4 atoms, 392 k-points): from 5 s (1 step) to 15 s (5 steps) on 16 vCPUs (Intel Xeon), summing to 63 s.", "r²SCAN+rVV10 single point with band energies, 3 runs (4 atoms, bands at 90 k-points): from 8 s (100 k-points) to 9 s (120 k-points) on 4 vCPUs (Intel Xeon), summing to 26 s.", "Together these used 19 vCPU-minutes."]}}